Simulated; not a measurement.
{"formula": "BiCr(PO4)2", "space_group": "P-3m1", "property": "altermagnetism and spin splitting", "method": {"name": "r²SCAN+U (U = 1 eV on Cr)", "program": "dft", "known_error": "Its classing of a given order agreed with a second analysis for all 137 antiferromagnets in our tests, so it is as sure as the calculated order and structure."}, "notes": ["These values belong to the calculated collinear order, which may well not be the real one, and another order would have others.", "The values leave out spin–orbit coupling.", "The remaining notes are on the crystal's structure and ground state.", "In our tests on oxides, the gap in r²SCAN with a U missed measured ones by 0.5 eV on average, and was about as often too wide as too narrow.", "With spin–orbit coupling a gap in r²SCAN+U is usually too narrow, so it needn't be nearer the real one than the gap without.", "r²SCAN+U can choose the wrong magnetic order, or give one to a crystal that really has none."], "values": {"is_altermagnet": false, "largest_spin_moment_within_a_sphere_μB": 2.41}, "structure": {"cell": {"a": 5.089, "c": 6.587}, "sites": [["Bi", "1a", 0, 0, 0], ["Cr", "1b", 0, 0, 0.5], ["P", "2d", "1/3", "2/3", 0.2313], ["O", "2d", "1/3", "2/3", 0.0004], ["O", "6i", 0.1679, 0.8321, 0.3053]], "relaxed_in": "r²SCAN+U (U = 1 eV on Cr)", "starting_structure": "a calculated one from the Alexandria database"}, "ground_state": {"method": "r²SCAN+U", "program": "dft", "energy_above_hull_meV_per_atom": 67, "magnetic_order": "antiferromagnetic"}, "notes_on_the_results": {"notes": ["In the calculated order, spins are opposed in 2/3 of the Cr–Cr pairs at 5.09 Å and in all at 6.59 Å. The real crystal's pattern can be another.", "It isn't an altermagnet, since a translation takes one spin's atoms to the other's, which makes the two spins' bands the same at every k-point. None of the orders that were searched is one."]}}